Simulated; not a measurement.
{"formula": "C15H17AgN2O2S", "space_group": "P-1", "property": "band gap under pressure", "method": {"name": "r²SCAN+rVV10, from cells of slightly less and more volume with the shape and atoms relaxed, at 0 K", "program": "dft", "known_error": "In our tests of r²SCAN on nine mostly stiff crystals without moments, the gap's dE/d ln V was on average 1.0 eV from the measured one and its dE/dP 7 meV per GPa, though a soft crystal's error per GPa can be many times that."}, "notes": ["Its molecules, chains or layers are only weakly bound to one another, so the modulus, and any slope per GPa, is rough.", "The remaining notes are on the crystal's structure and ground state.", "r²SCAN+rVV10 puts Cu's and Ag's filled d levels too high, so such a compound's gap is typically 0.6 to 1.1 eV too narrow, and can close."], "caution": "Some of these results are doubtful; see the notes after them.", "values": {"gap_slope_with_pressure_meV_per_GPa": -36.1, "gap_slope_with_log_volume_eV": 0.42, "least_direct_gap_slope_with_log_volume_eV": 0.41, "hydrostatic_bulk_modulus_GPa": 11.7}, "structure": {"cell": {"a": 7.856, "b": 8.093, "c": 12.259, "alpha": 96.24, "beta": 95.49, "gamma": 108.18}, "sites": [["Ag", "1a", 0, 0, 0], ["Ag", "1d", 0.5, 0, 0], ["C", "2i", 0.0127, 0.5767, 0.1649], ["C", "2i", 0.0387, 0.2002, 0.4218], ["C", "2i", 0.1272, 0.7358, 0.874], ["C", "2i", 0.135, 0.5709, 0.8299], ["C", "2i", 0.159, 0.3934, 0.0765], ["C", "2i", 0.1623, 0.5596, 0.1191], ["C", "2i", 0.1551, 0.809, 0.5775], ["C", "2i", 0.1921, 0.7107, 0.4872], ["C", "2i", 0.2965, 0.5512, 0.7814], ["C", "2i", 0.3001, 0.9067, 0.6601], ["C", "2i", 0.3586, -0.002, 0.2664], ["C", "2i", 0.3651, 0.7072, 0.4758], ["C", "2i", 0.4029, 0.5996, 0.3799], ["C", "2i", 0.4948, 0.1922, 0.4423], ["C", "2i", 0.4777, 0.9058, 0.6505], ["O", "2i", 0.0854, 0.0375, 0.7669], ["O", "2i", 0.4132, 0.1766, 0.8213], ["N", "2i", 0.0172, 0.25, 0.079], ["N", "2i", 0.2716, 0.8913, 0.8774], ["H", "2i", 0.0076, 0.7058, 0.1961], ["H", "2i", 0.0548, 0.0717, 0.4251], ["H", "2i", 0.0912, 0.2441, 0.347], ["H", "2i", 0.1216, 0.2916, 0.4934], ["H", "2i", 0.08, 0.6333, 0.4244], ["H", "2i", 0.2696, 0.3719, 0.0369], ["H", "2i", 0.2796, 0.6719, 0.1154], ["H", "2i", 0.2442, 0.0387, 0.2862], ["H", "2i", 0.2839, 0.5608, 0.6928], ["H", "2i", 0.3219, 0.8566, 0.2661], ["H", "2i", 0.2787, 0.5173, 0.328], ["H", "2i", 0.3101, 0.4234, 0.7912], ["H", "2i", 0.3585, 0.1915, 0.4502], ["H", "2i", 0.3806, 0.0214, 0.1817], ["H", "2i", 0.4202, 0.6552, 0.8199], ["H", "2i", 0.4869, 0.6833, 0.328], ["H", "2i", 0.5234, 0.4858, 0.5918], ["S", "2i", 0.2619, 0.0163, 0.7854]], "relaxed_in": "r²SCAN+rVV10", "starting_structure": "a measured one from the Crystallography Open Database"}, "ground_state": {"method": "r²SCAN+rVV10", "program": "dft", "energy_above_hull_meV_per_atom": 203, "band_gap_eV": 3.0, "magnetic_order": "none"}, "notes_on_the_results": {"notes": ["With 2% less and more volume (steps of 0.02 in ln V), and the shape and atoms relaxed, the pressure changes by +0.25 and −0.22 GPa, which is a bulk modulus of 11.7 GPa. Each 1% of volume changes a by 0.25%, b by 0.28% and c by 0.48%, and the angles too.", "The r²SCAN+rVV10 gap changes by −8 meV when squeezed and by +9 meV when stretched, so dE/d ln V is 0.42 eV and dE/dP is −36.1 meV per GPa.", "The least direct gap changes by −8 meV when squeezed and by +8 meV when stretched, so its dE/d ln V is 0.41 eV and its dE/dP is −34.6 meV per GPa.", "A slope of under 1 eV in the volume is within the method's error, so even its sign is unsure.", "The remaining notes are on the crystal's structure and ground state.", "Its volume ends 7% smaller than in the measured structure from which it began. The calculation leaves out thermal and zero-point expansion."]}, "run_times": {"this_property": ["r²SCAN+rVV10 relaxation in a fixed cell, 11 runs (76 atoms, 64 k-points): from 71 s (1 step) to 6.6 min (8 steps) on 16 vCPUs, summing to 35 min.", "r²SCAN+rVV10 single point with band energies, 3 runs (76 atoms, 18 k-points): from 35 s to 56 s (both of those: bands at 37 k-points) on 16 vCPUs (Intel Xeon), summing to 2.2 min.", "Together these used 9.9 vCPU-hours."]}}